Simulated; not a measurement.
{"formula": "Mg2Zn2Sn", "space_group": "Cmmm", "property": "plasma frequency and Fermi velocity", "method": {"name": "r²SCAN", "program": "The DFT code and BoltzTraP2 26.3.1", "known_error": "In our tests on 28 metals, its plasma frequencies missed the measured ones by 13% in the median and were mostly too high, most of all in the magnets Fe and FeSn, at 1.7 and 2.6 times the measured."}, "notes": ["BoltzTraP2 interpolated the bands from 880 irreducible k-points. The sums over the Fermi surface are at 300 K, without spin–orbit coupling. The plasma frequency is Drude's, unscreened. All electrons are taken to have one mean free path λ, which isn't calculated. Correlations that make electrons heavier are left out.", "The remaining notes are on the crystal's structure and ground state.", "r²SCAN puts grey tin, the reference for Sn, about 0.1 eV per atom too far below white tin, the metal (against the real difference in Mehl et al., arXiv:2010.07168). So a metal's formation energy can be about 0.1 eV too high for each Sn atom, as our fit to measured intermetallics also finds, with a wide scatter. That changes its energy above the hull only where elemental Sn is a competing phase."], "values": {"plasma_frequency_eV": 8.14, "rms_fermi_velocity_1e5_m_per_s": 12.4, "resistivity_times_mean_free_path_1e-16_ohm_m2": 9.76, "lowest_plasma_frequency_eV": 7.45, "highest_plasma_frequency_eV": 9.06, "resistivity_times_mean_free_path_along_best_axis_1e-16_ohm_m2": 8.11, "resistivity_times_mean_free_path_along_worst_axis_1e-16_ohm_m2": 10.9}, "structure": {"cell": {"a": 4.318, "b": 13.642, "c": 3.284}, "sites": [["Mg", "4i", 0, 0.1232, 0], ["Zn", "4j", 0, 0.2951, 0.5], ["Sn", "2c", 0.5, 0, 0.5]], "relaxed_in": "r²SCAN", "starting_structure": "a calculated one from the Alexandria database"}, "ground_state": {"method": "r²SCAN", "program": "dft", "energy_above_hull_meV_per_atom": 104, "magnetic_order": "none"}, "notes_on_the_results": {"notes": ["The plasma frequency is 9.06 eV along c, 7.83 along b and 7.45 along a, with a root mean square of 8.14. On their own k-mesh, these sums have 0.32 states per eV and atom at the Fermi level.", "The resistivity times λ is 8.11 × 10⁻¹⁶ Ω m² along c, 10.8 along a and 10.9 along b, with a harmonic mean of 9.76.", "The remaining notes are on the crystal's structure and ground state.", "The crystal's relaxation began in space group P2/m with 5 atoms in the primitive cell, and ended within 0.03 Å of the higher symmetry of space group Cmmm."]}, "run_times": {"this_property": ["r²SCAN single point with band energies, 4 runs (5 atoms, 432 k-points): from 8 s (bands at 136 k-points) to 16 s (bands at 320 k-points) on 4 vCPUs (AMD EPYC), summing to 53 s.", "r²SCAN single point with band energies (5 atoms, 432 k-points, bands at 880 k-points): 11 s on 16 vCPUs (AMD EPYC).", "BoltzTraP2, band interpolation and Boltzmann transport, 3 runs (5 atoms, 5 bands): from 8 s (360 irreducible k-points) to 12 s (880 irreducible k-points) on 4 vCPUs (AMD EPYC), summing to 29 s.", "Together these used 8.4 vCPU-minutes."]}}